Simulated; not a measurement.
{"property": "hyperfine couplings of a paramagnetic defect, as ESR and ENDOR would see them", "host": "4H-SiC", "formula": "SiC", "defect": "As on a site of Si next to Si on a site of C", "symbol": "As_Si–Si_C", "charge": 0, "spin_S": "1/2", "lies_on": "the hexagonal site of C and the quasi-cubic site of Si", "method": "Every coupling is calculated by DFT, and not measured, in the plane-wave PAW program VASP 6.6.1 (a patched build), with the tensors as in Szász, Hornos, Marsman and Gali (Phys. Rev. B 88, 075202). Each is under its method's name: the screened hybrid HSE06; DD-PBE0, an unscreened hybrid with a share of 1/ε∞ = 0.151 of exact exchange (with ε∞ from r²SCAN in our DFT code); the meta-GGA r²SCAN; or the GGA PBEsol. With less exact exchange a trapped carrier tends to spread further. The cell has 160 sites, on r²SCAN's lattice from our DFT code, with the Γ point alone, a cutoff of 400 eV and the PAW files As_GW, C and Si_GW. The starting structure and the spin came from an earlier search over sites, shapes and spins, in r²SCAN and HSE06 in our DFT code. HSE06 relaxed it at that spin, aiming at forces under 0.05 eV/Å. Each method was then made self-consistent at that one structure and spin, from HSE06's orbitals. To show the one k-point's error, which is probably smaller in the hybrids, PBEsol was also run on a 2×2×2 Monkhorst–Pack mesh. The contact term includes VASP's perturbative term for the core's polarisation at C, which VASP finds with a GGA's potential in every method. It leaves out the frozen core's polarisation at As and Si. The calculation is scalar-relativistic, with no spin–orbit coupling, and so has no g shift and no orbital term. It has no vibrations either. Nuclear spins, moments and abundances are from EasySpin's table, after Stone (IAEA INDC(NDS)-0658 and 0650).", "lab_check": "For nuclei other than transition-metal guests' own, the method passed its check against 73 measured couplings of 45 centres: HSE06's median error in a coupling's size was 7%, with 65 within 30%. DD-PBE0's was 7%, r²SCAN's 10% and PBEsol's 19%. HSE06's median error in 16 measured quadrupole couplings' sizes was 8%, and 58 of 71 centres had the point group of their source's model. Signs weren't checked, and many of the measured values were read from abstracts or from others' tables. Another 8 measured centres have no finished calculation.", "known_error": "In tests in HSE06 on a few centres, the largest coupling of the atom with the most spin changed by up to 7% in a cell twice as large (5 centres, in SiC, AlN, Si₃N₄ and HfO₂), by up to 3% with a higher cutoff and finer grids (9 centres), and by under 1% when relaxed further (10). In the first two of those tests, weaker couplings changed by up to 11% and 6%. All of those were at the Γ point. For five more centres in smaller cells of InGaZnO₄, In₂O₃ and ZnO, three of them at a mean-value point, the higher cutoff and finer grids changed none by over 4%. In narrower gaps the spin reaches further, and the errors are larger: for Se⁺ in Si, in PBEsol, 512 sites on a mesh changed the nearest Si's coupling by about 20%, and a weaker one by over a factor of two. Each PAW file was tested on a few small radicals or free ions, against all-electron X2C in PySCF in the same functional, with the coupling's operator by our own code. Each isotope below has VASP's error in a for the worst test with s-like spin, and for the worst with pure p or d spin, whose a comes from polarisation alone, where there was such a test. Those errors are percentages of the all-electron HSE06 value, and a positive one lies on the side away from zero. With p or d spin, much of r²SCAN's and PBEsol's difference from HSE06 in a is this error in the core's treatment, so b and the atoms' spins compare the functionals more fairly. The field gradients weren't tested in that way. Quadrupole couplings of B, Zn, Ga, Ge and In may be somewhat off. Searching 61 defects again, with three times the random moves, found a lower state at 7 of their 183 stable charges (4%).", "definitions": "Couplings are for H = S·A·I, with the state's whole spin S, and include the sign of the isotope's magnetic moment. The isotropic part a is the contact term. The axial part b is half of the dipolar principal value of largest size, so an axial tensor has a + 2b along its axis and a − b across it. At g = 2, 28.0 MHz splits a line by 1 mT. Vzz is the electric field gradient's principal value of largest size, and η is |Vxx − Vyy|/|Vzz|. In the methods other than HSE06, b and Vzz are from the principal values whose axes lie nearest to HSE06's. An atom's spin is the net spin, in electrons, of all the space that is nearer to it than to any other atom, so a vacancy's is shared among its neighbours. The parts by angular momentum are those within its PAW sphere, which misses much of a diffuse orbital and can take in some of a neighbour's. Places are in Å from the defect's middle. They and the axes are in the Cartesian frame of the primitive cell below. A small v is a vacancy.", "notes": ["In the search this charge was never the lowest, at any Fermi level in the gap, so it would be seen only out of equilibrium, as after light or irradiation."], "structure_in_HSE06": {"in_words": "One Si lies on a 4-fold site of C, with 3 Si at 2.16 to 2.18 Å and 1 As at 2.21 Å. One As lies 0.40 Å from a 4-fold site of Si, with 3 C at 1.97 to 1.98 Å and 1 Si at 2.21 Å. Those two atoms are 2.21 Å apart.", "atoms_as_element_x_y_z_spin": ["Si 0.00 -1.04 -0.37 0.00", "As 0.00 1.04 0.37 0.16", "C -1.68 1.64 -0.46 0.11", "C 0.00 0.66 2.31 0.12", "C 1.69 1.65 -0.46 0.11", "Si 1.76 -2.08 0.34 0.00", "Si -1.76 -2.09 0.33 0.00", "Si 0.00 -1.08 -2.55 0.00"]}, "spin_on_all_atoms_by_element": {"HSE06": {"As": 0.16, "C": 0.51, "Si": 0.33}, "DD-PBE0": {"As": 0.15, "C": 0.5, "Si": 0.35}, "r²SCAN": {"As": 0.16, "C": 0.52, "Si": 0.33}, "PBEsol": {"As": 0.13, "C": 0.48, "Si": 0.39}, "PBEsol on the mesh": {"As": 0.13, "C": 0.49, "Si": 0.38}}, "isotopes": {"⁷⁵As": {"I": "3/2", "γ/2π_MHz/T": 7.315, "Q_barn": 0.314, "natural_abundance_percent": 100.0, "tests_on_radicals": {"with s-like spin": {"all_electron_a_in_HSE06_MHz": 1127, "VASP's_error_percent": {"HSE06": 2, "r²SCAN": -3, "PBEsol": 3}}, "with pure p spin": {"all_electron_a_in_HSE06_MHz": -25.0, "VASP's_error_percent": {"HSE06": 43, "r²SCAN": 218, "PBEsol": -30}}, "VASP's_error_in_b_in_HSE06_percent": 1}}, "²⁹Si": {"I": "1/2", "γ/2π_MHz/T": -8.465, "natural_abundance_percent": 4.6832, "tests_on_radicals": {"with s-like spin": {"all_electron_a_in_HSE06_MHz": -416, "VASP's_error_percent": {"HSE06": 1, "r²SCAN": -5, "PBEsol": 2}}, "with pure p spin": {"all_electron_a_in_HSE06_MHz": -145, "VASP's_error_percent": {"HSE06": 3, "r²SCAN": -15, "PBEsol": 8}}, "VASP's_error_in_b_in_HSE06_percent": -1}}, "¹³C": {"I": "1/2", "γ/2π_MHz/T": 10.708, "natural_abundance_percent": 1.07, "tests_on_radicals": {"with s-like spin": {"all_electron_a_in_HSE06_MHz": 288, "VASP's_error_percent": {"HSE06": 1, "r²SCAN": 9, "PBEsol": 5}}, "with pure p spin": {"all_electron_a_in_HSE06_MHz": 83.2, "VASP's_error_percent": {"HSE06": 5, "r²SCAN": 40, "PBEsol": 19}}, "VASP's_error_in_b_in_HSE06_percent": 3}}}, "about_the_shells": "No symmetry was imposed on the runs. The approximate point group has those of the crystal's operations that keep the nearby atoms within 0.07 Å (0.2 Å in a flexible network, if its bonds match), and the main spins and their couplings within 15%, in HSE06 or on a mesh if one was run. Spins and tensors are averaged over it, since the supercell and its k-point often have less symmetry than the defect. Where they split like nuclei by more than that, the group found is too low. A shell is the nuclei of one element that lie about as far from the defect's middle and whose principal values match within about 5% of the largest, by symmetry or by chance. Its values are their mean, and its place, neighbours and axis are those of one of them. Only the defect's own atoms, those with the most spin and the most strongly coupled are given, and none that lies nearly as close to the defect's image in the next cell. The values are for one frozen structure, whose spin can be gathered on fewer atoms than ESR finds. A real centre that hops or tunnels between like distortions shows their average, and one on another of the host's sites may differ.", "approximate_point_group": "Cs", "shells": [{"nucleus": "⁷⁵As", "count": 1, "role": "the defect's own and the one with the most spin in HSE06", "place_Å": "0.00 1.04 0.37", "neighbours": "3 C at 1.97 to 1.98 Å and 1 Si at 2.21 Å", "spin_on_each_atom": {"HSE06": 0.162, "DD-PBE0": 0.153, "r²SCAN": 0.156, "PBEsol": 0.129, "PBEsol on the mesh": 0.131}, "spin_in_its_sphere_in_HSE06": {"s": 0.056, "p": 0.017, "d": 0.028}, "isotropic_a_MHz": {"HSE06": 1404, "DD-PBE0": 1346, "r²SCAN": 1348, "PBEsol": 1200, "PBEsol on the mesh": 1284}, "axial_b_MHz": {"HSE06": 43.2, "DD-PBE0": 37.3, "r²SCAN": 44.0, "PBEsol": 24.3, "PBEsol on the mesh": 25.0}, "principal_values_in_HSE06_MHz": [1491, 1362, 1361], "axis_of_b_in_HSE06": "0.00 0.94 0.34", "quadrupole_coupling_eQVzz/h_MHz": {"HSE06": -154, "DD-PBE0": -148, "r²SCAN": -153, "PBEsol": -139, "PBEsol on the mesh": -135}, "η_in_HSE06": 0.02}, {"nucleus": "²⁹Si", "count": 1, "role": "the defect's own", "caution": "Some of these results are doubtful; see the notes after them.", "place_Å": "0.00 -1.04 -0.37", "from_the_nearest_atom_with_the_most_spin_Å": 2.21, "neighbours": "3 Si at 2.16 to 2.18 Å and 1 As at 2.21 Å", "spin_on_each_atom": {"HSE06": 0.0, "DD-PBE0": 0.001, "r²SCAN": -0.003, "PBEsol": 0.004, "PBEsol on the mesh": 0.003}, "spin_in_its_sphere_in_HSE06": {"s": 0.003, "p": -0.001}, "isotropic_a_MHz": {"HSE06": -24.3, "DD-PBE0": -23.8, "r²SCAN": -21.1, "PBEsol": -22.3, "PBEsol on the mesh": -12.8}, "axial_b_MHz": {"HSE06": -1.24, "DD-PBE0": -1.23, "r²SCAN": -1.4, "PBEsol": -1.17, "PBEsol on the mesh": -1.05}, "principal_values_in_HSE06_MHz": [-26.8, -24.1, -22.0], "notes_on_the_results": {"caution": ["Between the one k-point and the mesh, PBEsol differs by over a third in this shell's largest hyperfine coupling, so every method is rough there."]}}, {"nucleus": "¹³C", "count": 1, "place_Å": "0.00 0.66 2.31", "from_the_nearest_atom_with_the_most_spin_Å": 1.98, "neighbours": "3 Si at 1.87 Å and 1 As at 1.98 Å", "spin_on_each_atom": {"HSE06": 0.121, "DD-PBE0": 0.115, "r²SCAN": 0.123, "PBEsol": 0.099, "PBEsol on the mesh": 0.103}, "spin_in_its_sphere_in_HSE06": {"s": 0.015, "p": 0.056}, "isotropic_a_MHz": {"HSE06": 98.4, "DD-PBE0": 91.3, "r²SCAN": 106, "PBEsol": 72.6, "PBEsol on the mesh": 83.3}, "core's_part_of_a_in_HSE06_MHz": -9.68, "axial_b_MHz": {"HSE06": 10.0, "DD-PBE0": 9.57, "r²SCAN": 10.4, "PBEsol": 8.09, "PBEsol on the mesh": 8.36}, "principal_values_in_HSE06_MHz": [118, 88.5, 88.4], "axis_of_b_in_HSE06": "0.00 -0.27 0.96"}, {"nucleus": "¹³C", "count": 2, "place_Å": "-1.68 1.64 -0.46", "from_the_nearest_atom_with_the_most_spin_Å": 1.97, "neighbours": "3 Si at 1.87 to 1.88 Å and 1 As at 1.97 Å", "spin_on_each_atom": {"HSE06": 0.115, "DD-PBE0": 0.109, "r²SCAN": 0.115, "PBEsol": 0.092, "PBEsol on the mesh": 0.093}, "spin_in_its_sphere_in_HSE06": {"s": 0.011, "p": 0.053}, "isotropic_a_MHz": {"HSE06": 75.0, "DD-PBE0": 69.6, "r²SCAN": 81.9, "PBEsol": 56.7, "PBEsol on the mesh": 57.1}, "core's_part_of_a_in_HSE06_MHz": -9.79, "axial_b_MHz": {"HSE06": 9.61, "DD-PBE0": 9.16, "r²SCAN": 9.9, "PBEsol": 7.65, "PBEsol on the mesh": 7.6}, "principal_values_in_HSE06_MHz": [94.3, 65.6, 65.2], "axis_of_b_in_HSE06": "0.86 -0.18 0.48"}, {"nucleus": "¹³C", "count": 1, "place_Å": "0.00 0.73 -3.00", "from_the_nearest_atom_with_the_most_spin_Å": 3.38, "neighbours": "4 Si at 1.87 to 1.90 Å", "spin_on_each_atom": {"HSE06": 0.008, "DD-PBE0": 0.008, "r²SCAN": 0.008, "PBEsol": 0.009, "PBEsol on the mesh": 0.01}, "spin_in_its_sphere_in_HSE06": {"s": 0.004, "p": 0.002}, "isotropic_a_MHz": {"HSE06": 29.6, "DD-PBE0": 31.3, "r²SCAN": 30.2, "PBEsol": 35.8, "PBEsol on the mesh": 37.6}, "core's_part_of_a_in_HSE06_MHz": 0.47, "axial_b_MHz": {"HSE06": 0.43, "DD-PBE0": 0.42, "r²SCAN": 0.42, "PBEsol": 0.39, "PBEsol on the mesh": 0.49}, "principal_values_in_HSE06_MHz": [30.5, 29.2, 29.2], "axis_of_b_in_HSE06": "0.00 0.46 0.89"}, {"nucleus": "¹³C", "count": 2, "place_Å": "3.08 0.67 2.12", "from_the_nearest_atom_with_the_most_spin_Å": 3.56, "neighbours": "4 Si at 1.89 Å", "spin_on_each_atom": {"HSE06": 0.006, "DD-PBE0": 0.006, "r²SCAN": 0.006, "PBEsol": 0.007, "PBEsol on the mesh": 0.007}, "spin_in_its_sphere_in_HSE06": {"s": 0.004, "p": 0.001}, "isotropic_a_MHz": {"HSE06": 26.6, "DD-PBE0": 27.8, "r²SCAN": 26.7, "PBEsol": 30.4, "PBEsol on the mesh": 30.0}, "core's_part_of_a_in_HSE06_MHz": 0.68, "axial_b_MHz": {"HSE06": 0.21, "DD-PBE0": 0.19, "r²SCAN": 0.19, "PBEsol": 0.15, "PBEsol on the mesh": 0.24}, "principal_values_in_HSE06_MHz": [27.0, 26.4, 26.4], "axis_of_b_in_HSE06": "0.91 -0.03 0.41"}, {"nucleus": "²⁹Si", "count": 2, "place_Å": "-1.56 3.37 0.23", "from_the_nearest_atom_with_the_most_spin_Å": 2.81, "neighbours": "4 C at 1.86 to 1.89 Å", "spin_on_each_atom": {"HSE06": 0.025, "DD-PBE0": 0.024, "r²SCAN": 0.022, "PBEsol": 0.02, "PBEsol on the mesh": 0.018}, "spin_in_its_sphere_in_HSE06": {"s": 0.002, "d": 0.004}, "isotropic_a_MHz": {"HSE06": -15.6, "DD-PBE0": -15.5, "r²SCAN": -16.0, "PBEsol": -15.6, "PBEsol on the mesh": -15.2}, "axial_b_MHz": {"HSE06": -0.67, "DD-PBE0": -0.67, "r²SCAN": -0.47, "PBEsol": -0.64, "PBEsol on the mesh": -0.51}, "principal_values_in_HSE06_MHz": [-16.9, -15.1, -14.7], "axis_of_b_in_HSE06": "0.75 -0.59 0.30"}, {"nucleus": "¹³C", "count": 1, "place_Å": "0.00 5.99 2.12", "from_the_nearest_atom_with_the_most_spin_Å": 5.25, "neighbours": "4 Si at 1.88 to 1.89 Å", "spin_on_each_atom": {"HSE06": 0.002, "DD-PBE0": 0.003, "r²SCAN": 0.003, "PBEsol": 0.003, "PBEsol on the mesh": 0.003}, "spin_in_its_sphere_in_HSE06": {"s": 0.001}, "isotropic_a_MHz": {"PBEsol": 14.4, "PBEsol on the mesh": 11.3}, "core's_part_of_a_in_HSE06_MHz": 0.26, "axial_b_MHz": {"HSE06": 0.18, "DD-PBE0": 0.18, "r²SCAN": 0.18, "PBEsol": 0.16, "PBEsol on the mesh": 0.15}, "principal_values_in_HSE06_MHz": [11.0, 10.5, 10.5], "axis_of_b_in_HSE06": "0.00 0.95 0.30"}], "agreement_between_methods": {"about": "Each is against HSE06. The overlap is 1 − Σ|s − s′|/Σ(|s| + |s′|) over all atoms, and is 1 where their spins are the same. The counts and the mean are over the shells above that have a principal value of 5 MHz or more in HSE06, and the mean is of the changes' sizes, in the principal value whose axis lies nearest to that of HSE06's largest.", "DD-PBE0": {"overlap_of_the_atoms'_spins": 0.97, "shells_with_the_same_sign_of_a": "8 of 8", "same_strongest_shell": true, "mean_change_in_the_largest_principal_value_percent": 5}, "r²SCAN": {"overlap_of_the_atoms'_spins": 0.98, "shells_with_the_same_sign_of_a": "8 of 8", "same_strongest_shell": true, "mean_change_in_the_largest_principal_value_percent": 5}, "PBEsol": {"overlap_of_the_atoms'_spins": 0.88, "shells_with_the_same_sign_of_a": "8 of 8", "same_strongest_shell": true, "mean_change_in_the_largest_principal_value_percent": 17}}, "host_crystal": {"space_group": "P6_3mc", "primitive_cell_Å": ["3.0779 0.0000 0.0000", "-1.5390 2.6655 0.0000", "0.0000 0.0000 10.0772"], "supercell_matrix": [[0, 4, 0], [2, -1, -1], [-5, -2, 0]], "nearest_image_Å": 12.3}, "run_times": ["a rough start in PBEsol or PBEsol+U, an HSE06 relaxation, and the couplings in HSE06 and then in the three other methods, and in PBEsol on a mesh, in VASP (160 atoms): 3,295 s on 16 vCPUs (AMD EPYC)."]}